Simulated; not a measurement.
{"formula": "Ta8Rh", "space_group": "I4/mmm", "property": "plasma frequency and Fermi velocity", "method": {"name": "r²SCAN", "program": "The DFT code and BoltzTraP2 26.3.1", "known_error": "In our tests on 28 metals, its plasma frequencies missed the measured ones by 13% in the median and were mostly too high, most of all in the magnets Fe and FeSn, at 1.7 and 2.6 times the measured."}, "notes": ["BoltzTraP2 interpolated the bands from 2418 irreducible k-points. The sums over the Fermi surface are at 300 K, without spin–orbit coupling. The plasma frequency is Drude's, unscreened. All electrons are taken to have one mean free path λ, which isn't calculated. Correlations that make electrons heavier are left out."], "structure": {"cell": {"a": 9.713, "c": 3.33}, "sites": [["Ta", "8h", 0.335, 0.335, 0], ["Ta", "8i", 0.3322, 0, 0], ["Rh", "2a", 0, 0, 0]], "relaxed_in": "r²SCAN", "starting_structure": "a calculated one from the Alexandria database"}, "values": {"plasma_frequency_eV": 5.07, "rms_fermi_velocity_1e5_m_per_s": 4.61, "resistivity_times_mean_free_path_1e-16_ohm_m2": 9.7, "lowest_plasma_frequency_eV": 4.15, "highest_plasma_frequency_eV": 6.53, "resistivity_times_mean_free_path_along_best_axis_1e-16_ohm_m2": 5.71, "resistivity_times_mean_free_path_along_worst_axis_1e-16_ohm_m2": 14.9}, "ground_state": {"method": "r²SCAN", "program": "dft", "energy_above_hull_meV_per_atom": 2, "magnetic_order": "none"}, "notes_on_the_results": {"notes": ["The plasma frequency is 4.15 eV in the ab plane and 6.53 along c, with a root mean square of 5.07. On their own k-mesh, these sums have 0.81 states per eV and atom at the Fermi level.", "The resistivity times λ is 14.9 × 10⁻¹⁶ Ω m² in the ab plane and 5.71 along c, with a harmonic mean of 9.70."]}, "run_times": {"this_property": ["r²SCAN single point with band energies (9 atoms, 375 k-points, bands at 78 k-points): 18 s on 4 vCPUs (AMD EPYC).", "r²SCAN single point with band energies, 9 runs (9 atoms, 375 k-points): from 11 s (bands at 357 k-points) to 30 s (bands at 1,209 k-points) on 16 vCPUs (AMD EPYC), summing to 2.4 min.", "BoltzTraP2, band interpolation and Boltzmann transport, 5 runs (9 atoms, 9 bands): from 6 s (78 irreducible k-points) to 46 s (2,418 irreducible k-points) on 4 vCPUs (Intel Xeon), summing to 79 s.", "Together these used 45 vCPU-minutes."]}}